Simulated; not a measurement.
{"formula": "PtZr6N4", "space_group": "Cmcm", "property": "orbital make-up of the electronic states", "method": {"name": "r²SCAN, with Löwdin's projections of the states", "program": "our DFT code", "known_error": "In our tests on 61 crystals, our DFT code and VASP agreed within 0.05 eV on a centre and 1 point on a share nine times in ten, but another choice of orbitals often changes a share by 10 to 60% of itself, and typically moves a centre by 0.1 eV, or by 0.3 for an early metal's d and 0.7 for a metal's p."}, "notes": ["Our DFT code projects the states on free atoms' orbitals, made orthogonal by Löwdin's method, and our own script averages over energy, so counts and shares are approximate.", "A shell's centre is the mean energy of the middle 80% of its filled states, over all its element's atoms, and its marks are the means around their 10% and 90% points. Its count includes its share of the bonds, so a formally empty shell has one too.", "What a shell has below the lowest energy that is counted, as in the 2s bands of N, O and F, is left out, so its count can be short.", "Energies are from the Fermi level, and states are counted down to −12 eV. A shell may have gaps between its marks, so its centre is a mean and needn't be a level. Weight in a distant band can pull a mark far out, and the centre too.", "Densities of states are of both spins, and are converged to about 5%, except beside narrow peaks and in dips. Those at the Fermi level are averaged over about 0.1 eV, so beside a steep edge they take in its tail.", "The rest of the states lies in shells that aren't named, such as most elements' outer s, or in no orbital, as between the atoms. Most metals' empty p shells aren't projected on, so their neighbours' counts and shares take in part of that weight.", "These states are calculated without spin–orbit coupling, which would split Pt 5d."], "structure": {"cell": {"a": 3.315, "b": 11.072, "c": 17.257}, "sites": [["Pt", "4c", 0, 0.1597, 0.25], ["Zr", "4a", 0, 0, 0], ["Zr", "4c", 0, 0.8498, 0.25], ["Zr", "8f", 0, 0.2763, 0.0787], ["Zr", "8f", 0, 0.462, 0.6498], ["N", "8f", 0, 0.0951, 0.6205], ["N", "8f", 0, 0.3626, 0.539]], "relaxed_in": "r²SCAN", "starting_structure": "a calculated one from the Alexandria database"}, "values": {"filled_shells": {"Pt 5d": {"electrons_per_atom": 8.8, "centre_eV": -4.24, "lower_mark_eV": -5.2, "upper_mark_eV": -2.9}, "Zr 4d": {"electrons_per_atom": 2.7, "centre_eV": -3.29, "lower_mark_eV": -6.0, "upper_mark_eV": -0.5}, "N 2p": {"electrons_per_atom": 4.1, "centre_eV": -5.15, "lower_mark_eV": -6.4, "upper_mark_eV": -3.7}}, "states_at_the_fermi_level_per_eV_per_atom": 0.38, "mean_states_per_eV_per_atom_in_ranges_from_the_fermi_level": {"−1.5 to 0 eV": 0.42, "−0.3 to 0 eV": 0.38, "0 to 0.3 eV": 0.39, "0 to 1.5 eV": 0.47}, "shares_at_the_fermi_level_percent": {"Zr 4d": 74, "N 2p": 9, "Pt 5d": 6, "the rest": 10}, "states_at_the_fermi_level_per_eV_per_atom_of_its_element": {"Pt 5d": 0.27, "Zr 4d": 0.52, "N 2p": 0.094}}, "ground_state": {"method": "r²SCAN", "program": "our DFT code", "energy_above_hull_meV_per_atom": 24, "magnetic_order": "none"}, "notes_on_the_results": {"notes": ["Within 1.5 eV of the Fermi level the density of states, per eV and atom and averaged over about 0.1 eV, is highest (0.64) at +1.40 eV. Within 1.5 eV of the Fermi level it is lowest (0.33) at −0.80 eV."]}, "run_times": {"this_property": ["Our DFT code, r²SCAN single point with density of states (22 atoms, 363 k-points, 1,764-point k-mesh for the density of states): 99 s on 16 vCPUs (AMD EPYC)."]}}